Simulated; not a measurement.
{"formula": "SrAu4Zn2", "space_group": "I4/mmm", "property": "relaxed structure and formation energy", "method": {"name": "r²SCAN", "program": "dft", "known_error": "On alloys and other crystals with few anions or none in our tests, it missed measured formation enthalpies by 0.05 eV per atom and volumes by 1.5% on average. Its competing phases and elements may have used any of our builds. Put on one zero, their energies agreed within 0.13 meV per atom in nine of ten, but about one magnetic run in fifty ended in another state."}, "notes": ["A learned potential took the relaxation's first steps, and DFT finished it. No distortion of lower symmetry was looked for, except any that an order of spins or orbitals brings, so the crystal may be unstable against one.", "The values with spin–orbit coupling rest on a further run, with no atom moved. All the others leave it out.", "The hull is built from a list of measured and predicted phases of these elements, in the same method. Most of those were relaxed by a learned potential and then loosely by DFT, which in a few left the potential's cell as it was.", "In our tests the cohesive energies of 22 transition metals missed by 0.4 eV per atom on average, and a compound carries its elements' errors in proportion.", "The states at the Fermi level are averaged over about 0.1 eV.", "The formation energy is relative to fcc Sr (ferromagnetic in r²SCAN, unlike the real metal; the moments lower that metal by about 8 meV per Sr atom), fcc Au and hcp Zn.", "Our list of phases has no other structure of this formula, so none was compared."], "values": {"formation_energy_eV_per_atom": -0.475, "energy_above_hull_meV_per_atom": 31, "cohesive_energy_eV_per_atom": 3.11, "band_gap_eV": 0.0, "states_at_fermi_level_per_eV_per_atom": 0.25, "unenhanced_sommerfeld_coefficient_mJ_per_K2_per_mol_of_atoms": 0.59, "density_g_per_cm3": 12.51, "volume_Å3_per_atom": 19.08, "magnetic_order": "none", "formation_energy_with_spin_orbit_eV_per_atom": -0.476, "band_gap_with_spin_orbit_eV": 0.0, "states_at_fermi_level_with_spin_orbit_per_eV_per_atom": 0.25, "dimensions_of_bonding": 3, "is_polar": false, "nearest_neighbours_Å": {"Zn–Zn": 2.67, "Au–Au": 2.79, "Sr–Au": 3.02}, "neighbours": {"Sr": "12 Au (4 at 3.02 and 8 at 3.32 Å)", "Au": "4 Au (2 at 2.79 and 2 at 2.87 Å), 4 Zn at 2.88 Å and 3 Sr (1 at 3.02 and 2 at 3.32 Å)", "Zn": "2 Zn at 2.67 Å and 8 Au at 2.88 Å"}, "shortest_distances_of_other_pairs_Å": {"Sr–Zn": 3.78}, "lowest_mixture_of_other_formulas": [{"formula": "Sr2Au6Zn3", "space_group": "R-3c", "share_of_atoms": 0.629, "formation_energy_eV_per_atom": -0.593, "structure_is_from": "the Materials Project"}, {"formula": "SrAu8Zn4", "space_group": "I4/mmm", "share_of_atoms": 0.371, "formation_energy_eV_per_atom": -0.359, "structure_is_from": "Alexandria"}], "energy_above_that_mixture_meV_per_atom": 31}, "structure": {"cell": {"a": 7.067, "c": 5.348}, "sites": [["Sr", "2a", 0, 0, 0], ["Au", "8h", 0.3024, 0.3024, 0], ["Zn", "4d", 0, 0.5, 0.25]], "relaxed_in": "r²SCAN", "before_relaxation": {"source": "a calculated one from the Alexandria database", "space_group": "I4/mmm", "cell": {"a": 7.146, "c": 5.424}, "sites": [["Sr", "2a", 0, 0, 0], ["Au", "8h", 0.3023, 0.3023, 0], ["Zn", "4d", 0, 0.5, 0.25]]}}, "notes_on_the_results": {"notes": ["The relaxed crystal is itself among the listed phases, one from Alexandria.", "No lower state came from starting with parallel spins.", "Its electrons could fill whole bands, but these overlap the next by at least 1.79 eV."]}, "run_times": {"relaxation_and_ground_state": ["r²SCAN single point, 5 runs (7 atoms): from 5 s (96 k-points, spin-polarised) to 16 s (256 k-points, spin-polarised, light settings) on 4 vCPUs, summing to 56 s.", "r²SCAN relaxation (7 atoms, 7×7×7 k-mesh, 5 steps): 13 s on 4 vCPUs (Intel Xeon 6975P-C).", "r²SCAN single point with band energies (7 atoms, 320 k-points, bands at 150 k-points): 17 s on 4 vCPUs (Intel Xeon 6975P-C).", "r²SCAN single point with density of states (7 atoms, 6×6×6 k-mesh, 12×12×12 k-mesh for the density of states): 9 s on 4 vCPUs (AMD EPYC).", "r²SCAN+SOC single point with density of states (7 atoms, 6×6×6 k-mesh, 12×12×12 k-mesh for the density of states): 39 s on 4 vCPUs (AMD EPYC 9R45).", "Together these used 8.9 vCPU-minutes."]}}